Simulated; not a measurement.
{"formula": "TlGdMo2O8", "space_group": "P-3m1", "property": "relaxed structure and formation energy", "method": {"name": "r²SCAN", "program": "our DFT code", "known_error": "On oxides and halides in our tests, it missed measured formation enthalpies by 0.07 eV per atom and volumes by 1% on average. Its competing phases and elements may have used any of our builds. Put on one zero, their energies agreed within 0.13 meV per atom in nine of ten, but about one magnetic run in fifty ended in another state."}, "notes": ["The values with spin–orbit coupling rest on a further run, with no atom moved and the spins started along c. All the others leave it out. In our tests on six compounds, our DFT code and VASP differed by 0.01 eV per atom on average in the coupling's effect on the formation energy.", "The hull is built from a list of measured and predicted phases of these elements, in the same method. Most of those were relaxed by a learned potential and then loosely by DFT, which in a few left the potential's cell as it was.", "In our tests the cohesive energies of 22 transition metals missed by 0.4 eV per atom on average, and a compound carries its elements' errors in proportion.", "Without spin–orbit coupling, which lowers free atoms of Tl, Pb, Bi and Po, the cohesive energy is too high.", "A label such as O1 counts that element's sites, in the structure's order.", "In a wide-gap oxide of Ti, V, Nb, Ta, Mo or W, the gap in r²SCAN is typically 0 to 15% below the measured edge of absorption, by our tests.", "r²SCAN can choose the wrong magnetic order, or give one to a crystal that really has none."], "caution": "Some of these results are doubtful; see the notes after them.", "values": {"formation_energy_eV_per_atom": -2.389, "energy_above_hull_meV_per_atom": 39, "cohesive_energy_eV_per_atom": 5.73, "band_gap_eV": 4.12, "gap_is_direct": true, "least_direct_gap_eV": 4.12, "density_g_per_cm3": 4.76, "volume_Å3_per_atom": 19.8, "magnetic_order": "ferromagnetic", "kind_of_order_is_decided_in_this_method": false, "net_moment_μB_per_formula_unit": 7.0, "formation_energy_with_spin_orbit_eV_per_atom": -2.372, "band_gap_with_spin_orbit_eV": 4.08, "dimensions_of_bonding": 3, "is_polar": false, "nearest_neighbours_Å": {"Mo–O": 1.72, "Gd–O": 2.28, "Tl–O": 2.97}, "neighbours": {"Tl": "12 O (6 at 2.97 and 6 at 3.47 Å)", "Gd": "6 O at 2.28 Å [GdO₆ octahedron, angles 85 to 95°]", "Mo": "4 O (1 at 1.72 and 3 at 1.78 Å) [MoO₄ tetrahedron]", "O1": "1 Mo at 1.72 Å and 3 Tl at 3.47 Å", "O2": "1 Mo at 1.78 Å, 1 Gd at 2.28 Å and 1 Tl at 2.97 Å"}, "shortest_distances_of_other_pairs_Å": {"Tl–Gd": 3.79, "Tl–Mo": 3.91}, "lowest_mixture_of_other_formulas": [{"formula": "Gd2Mo3O12", "space_group": "C2/c", "share_of_atoms": 0.708, "formation_energy_eV_per_atom": -2.701, "structure_is_from": "the Materials Project"}, {"formula": "Tl2MoO4", "space_group": "C2", "share_of_atoms": 0.292, "formation_energy_eV_per_atom": -1.676, "structure_is_from": "the Materials Project"}], "energy_above_that_mixture_meV_per_atom": 13}, "structure": {"cell": {"a": 6.015, "c": 7.584}, "sites": [["Tl", "1a", 0, 0, 0], ["Gd", "1b", 0, 0, 0.5], ["Mo", "2d", "1/3", "2/3", 0.2359], ["O", "2d", "1/3", "2/3", 1.0091], ["O", "6i", 0.1716, 0.8284, 0.3128]], "relaxed_in": "r²SCAN", "before_relaxation": {"source": "a calculated one from the Open Quantum Materials Database", "space_group": "P-3m1", "cell": {"a": 5.979, "c": 7.44}, "sites": [["Tl", "1a", 0, 0, 0], ["Gd", "1b", 0, 0, 0.5], ["Mo", "2d", "1/3", "2/3", 0.23], ["O", "2d", "1/3", "2/3", 0.9956], ["O", "6i", 0.1696, 0.8304, 0.3103]]}}, "notes_on_the_results": {"notes": ["DFT reaches this structure both by itself and after a learned potential has taken the relaxation's first steps. No distortion of lower symmetry was looked for, except any that an order of spins or orbitals brings, so the crystal may be unstable against one.", "Another state ties with parallel spins, which are shown by convention.", "The lowest orders that were compared lie within 1 meV per magnetic atom of each other, so in this method the crystal would order only below about 10 K, if at all, unless other pairs of spins couple more strongly.", "Through its 12 O, Tl shares faces with 2 Gd, and edges with 6 Tl and 6 Mo. Through its 6 O, Gd shares faces with 2 Tl, and corners with 6 Mo. Through its 4 O, Mo shares edges with 3 Tl, and corners with 3 Gd.", "The formation energy is relative to hcp Tl, ferromagnetic hcp Gd, bcc Mo and O₂ molecules.", "The crystal lies 39 meV per atom above another structure of this formula, one from the Materials Project in space group Pbcn. That structure has a formation energy of −2.428 eV per atom and 16.2 Å³ per atom, and is listed with 48 atoms in its primitive cell. On its own mesh of k-points, that structure's gap is 3.6 eV in r²SCAN (a full calculation may find another magnetic order, and a gap that differs by about 1 eV).", "The magnetic order is undecided, since the lowest states are too close to rank with confidence.", "The gap depends on the order: in r²SCAN and on the same k-points, another state, with opposed spins and no net moment, has a gap that is 0.08 eV wider.", "The band gap is direct, at A. Both edges of the gap belong to the majority spin."]}, "run_times": {"relaxation_and_ground_state": ["The learned potential PET-OMat, first guess at the structure, which DFT may not use (12 atoms): 10 s on 4 vCPUs (AMD EPYC).", "Our DFT code, r²SCAN single point, 7 runs (spin-polarised): from 7 s (12 atoms, 36 k-points) to 30 s (24 atoms, 24 k-points, light settings) on 4 vCPUs, summing to 2.0 min.", "Our DFT code, r²SCAN single point, 2 runs (24 atoms, spin-polarised): 9 s (24 k-points, light settings) and 53 s (72 k-points) on 16 vCPUs (AMD EPYC).", "Our DFT code, r²SCAN relaxation, 2 runs (12 atoms, 36 k-points, spin-polarised): 17 s (4 steps) and 35 s (7 steps) on 4 vCPUs (Intel Xeon).", "Our DFT code, r²SCAN single point with band energies (12 atoms, 144 k-points, bands at 38 k-points, spin-polarised): 11 s on 16 vCPUs (Intel Xeon).", "Our DFT code, r²SCAN single point with band energies, 2 runs (12 atoms, spin-polarised): 7 s (36 k-points, bands at 10 k-points) and 13 s (144 k-points, bands at 8 k-points) on 4 vCPUs (AMD EPYC).", "Our DFT code, r²SCAN+SOC single point with band energies (12 atoms, 36 k-points, bands at 10 k-points): 9 s on 16 vCPUs (AMD EPYC).", "Together these used 35 vCPU-minutes."]}}